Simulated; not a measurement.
{"formula": "CdSn0.733Si0.267P2", "space_group": "I-42d", "property": "random alloy", "of": {"alloy": "CdSn1-xSixP2", "x": 0.267}, "method": {"name": "r²SCAN+rVV10 on a special quasirandom cell of 120 atoms, at 0 K and without the entropy of mixing; the gap is HSE06's without spin–orbit coupling, self-consistent on one k-point, plus what a dense mesh adds in the end members, and with degenerate band edges averaged", "program": "The DFT code, and icet 4.0 for the arrangement", "known_error": "In our tests on 14 alloys of tetrahedral semiconductors, the gap (with spin–orbit coupling, where that was calculated) was on average 0.2 eV narrower than the measured one (mostly at low temperature); outside the nitrides the bowing was on average 0.1 eV off, and usually too small; and six alloys' interaction parameters lay on average 0.03 eV from those fitted to phase diagrams, usually above."}, "notes": ["The distances are means over each shared site's 4 nearest atoms.", "The formation energy is relative to hcp Cd, diamond Si, grey Sn and black P (measured enthalpies usually start from red P or else from white P, which lies higher)."], "values": {"band_gap_eV": 1.54, "band_gap_with_spin_orbit_eV": 1.54, "gap_type": "direct", "valence_top_at": "Γ", "conduction_bottom_at": "Γ", "bowing_at_this_x_eV": 0.63, "end_members_gaps_in_this_structure_eV": {"CdSnP2": 1.2, "CdSiP2": 1.98}, "mixing_energy_meV_per_atom": 9.2, "interaction_parameter_eV_per_shared_site": 0.188, "formation_energy_eV_per_atom": -0.185, "density_g_per_cm3": 4.64, "volume_Å3_per_atom": 24.04, "volume_above_vegards_law_percent": -0.1, "mean_nearest_neighbour_distances_Å": {"Sn–P": 2.51, "Si–P": 2.27}}, "structure": {"cell": {"a": 5.844, "c": 11.263}, "sites": [["Cd", "4a", 0, 0, 0], [{"Sn": 0.733, "Si": 0.267}, "4b", 0, 0, 0.5], ["P", "8d", 0.2671, 0.25, 0.125]], "relaxed_in": "r²SCAN+rVV10", "starting_structure": "one between the relaxed CdSnP2 and CdSiP2, both begun in the structure of CdSnP2, which is a calculated one from the Materials Project"}, "ground_state": {"method": "r²SCAN+rVV10", "program": "dft", "energy_above_hull_meV_per_atom": 9}, "notes_on_the_results": {"notes": ["Two conduction states at Γ cross in this series. One is zinc blende's s-like state, which is the lower of the two in CdSnP2. The cations' order folds the other to Γ from zinc blende's zone boundary, and it's the lower in CdSiP2, whose least gap needn't be at Γ. This cell's edge is the s-like one, by an unfolding of its semilocal levels onto zinc blende, with the shift that HSE06 gives them in the end members. The bowing is taken between the end members' HSE06 gaps to that same state, which are 1.20 eV in CdSnP2 and 2.92 in CdSiP2.", "The structure is the supercell's average, in CdSnP2's symmetry, and the atoms lie up to 0.28 Å from its sites. A learned potential took the relaxation's first steps, and DFT finished it."]}, "run_times": {"this_property": ["r²SCAN+rVV10 single point, 4 runs (8 atoms): from 5 s (75 k-points) to 16 s (200 k-points) on 4 vCPUs, summing to 44 s.", "r²SCAN+rVV10 relaxation (8 atoms, 5×5×5 k-mesh, 5 steps): 8 s on 4 vCPUs (AMD EPYC 9R45).", "r²SCAN+rVV10 single point with band energies, 2 runs (8 atoms, 147 k-points): 9 s (bands at 3 k-points) and 19 s (bands at 70 k-points) on 4 vCPUs (Intel Xeon).", "r²SCAN+rVV10+SOC single point with band energies (8 atoms, 75 k-points, bands at 9 k-points): 15 s on 4 vCPUs (AMD EPYC).", "The learned potential PET-MAD, first guess at the structure, which DFT may not use (8 atoms): 10 s on 4 vCPUs (AMD EPYC).", "r²SCAN+rVV10 single point, 5 runs (8 atoms): from 8 s (75 k-points, spin-polarised) to 14 s (120 k-points) on 4 vCPUs (AMD EPYC), summing to 51 s.", "r²SCAN+rVV10 relaxation, 2 runs (8 atoms): 7 s (32 k-points, 4 steps) and 12 s (75 k-points, 6 steps) on 4 vCPUs (AMD EPYC).", "r²SCAN+rVV10 relaxation (120 atoms, 2×2×2 k-mesh, 4 steps): 2.7 min on 16 vCPUs (AMD EPYC).", "r²SCAN+rVV10 single point with band energies, 4 runs (8 atoms): from 5 s (75 k-points, bands at 3 k-points) to 9 s (75 k-points, bands at 50 k-points) on 4 vCPUs (AMD EPYC), summing to 27 s.", "r²SCAN+rVV10 single point with band energies (120 atoms, 1 k-point, bands at 1 k-point): 30 s on 16 vCPUs (AMD EPYC).", "The learned potential PET-MAD, relaxations of the shaken end members, with the choice of their supercell (120 atoms): 84 s on 4 vCPUs (Intel Xeon).", "HSE06 single point with band energies, 4 runs (8 atoms, bands at 3 k-points): from 13 s (75 k-points) to 19 s (15 k-points) on 16 vCPUs (AMD EPYC), summing to 67 s.", "icet and the learned potential PET-MAD, search for a special quasirandom structure, and its relaxation to start DFT from (120 atoms): 2.0 min on 4 vCPUs (AMD EPYC).", "r²SCAN+rVV10+SOC single point with band energies, 2 runs (8 atoms, 15 k-points, bands at 3 k-points): 12 to 15 s each on 4 vCPUs (AMD EPYC).", "HSE06 single point with unfolded bands (120 atoms, 1 k-point, bands at 1 k-point): 22 min on 32 vCPUs (AMD EPYC).", "HSE06 single point with unfolded bands, 2 runs (8 atoms, 15 k-points, bands at 2 k-points): 91 s to 3.2 min each on 16 vCPUs (Intel Xeon).", "r²SCAN+rVV10 single point with unfolded bands, 3 runs (bands at 2 k-points): from 12 s (8 atoms, 15 k-points) to 9.7 min (120 atoms, 1 k-point) on 16 vCPUs (Intel Xeon), summing to 10 min.", "Together these used 18 vCPU-hours.", "Of these, the runs added for a random alloy's supercell (methods run: r²SCAN+rVV10, a learned potential, HSE06, r²SCAN+rVV10+SOC) used 18 vCPU-hours.", "A calculation may also rest on runs that weren't added for it.", "Its runs, timed or not, include those on its pure end members."]}}